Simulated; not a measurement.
{"property": "migration barrier of a dopant or an impurity", "host": "InGaAs2", "host_structure": "ordered zinc-blende", "guest": "Fe", "defect": "interstitial Fe", "charge": 2, "unpaired_electrons": 4, "choice_of_charge": "A rough first look in r²SCAN tried the charges +2, +1 and 0. This one was taken as the lowest of those over part of the gap. It needn't be the stable one at a given Fermi level.", "definition": "The highest point of the lowest path that was found on which the guest can travel without end in at least one direction, counted from the defect's lowest form (a form is a relaxed local minimum), at a fixed charge and spin. As for diffusion in equilibrium, the path needn't pass through that form, though a guest that starts there has to get out of it first. The guest may take a host atom's site while that atom stays beside it (within 3.3 Å for the lowest form, unless the path has a lower one, and about 4.7 Å on the way, or 0.3 Å more in the larger cell). It leaves out the energy to form the defect, and any trapping at others.", "method": "Plane-wave PAW DFT in our DFT code, on the host's r²SCAN lattice, with the supercell fixed and all atoms free. Forms were relaxed from many starts and joined by climbing-image elastic bands, in r²SCAN at 420 eV, in 64 sites with 2×2×2 k-points. The search then went on from its low forms and hops in 144 sites with one mean-value k-point. In all it took 137 relaxations and 40 bands in r²SCAN. r²SCAN's barrier is from single points on the deciding structures, at 520 eV with 2×2×2 k-points. HSE06's adds to each of those the change from r²SCAN to HSE06 in the 64-site cell, where both relaxed the forms and the bands. HSE06 had no search of its own. The number of unpaired electrons was held, and a path on which it changes could be lower. A charged cell has a uniform background, and no correction, which would nearly cancel in a barrier. There is no zero-point, thermal, spin–orbit or added dispersion term.", "known_errors": "Against measured barriers of interstitials, r²SCAN missed 13 in covalent semiconductors, mostly silicon, by 0.11 eV on average (at worst 0.75 too low); 5 of H, Li and He in TiO₂, SnO₂ and In₂O₃ by 0.42 eV on average (at worst 1.15 too low); and 10 loosely measured ones, most in nitrides, by 0.43 eV on average (at worst 1.15 too low). HSE06 did about as well. None was of a halogen or in HfO₂, ZrO₂ or Al₂O₃, and a measured barrier can include trapping or be along a harder direction. The search can miss a lower form or path. A second one, with other random starts and twice the effort, moved 3 of 97 barriers by over 0.1 eV. VASP, on the same structures, came within 0.02 eV of 18 r²SCAN barriers of closed-shell defects in hosts with a gap, on average, and 0.11 at worst.", "doubts": ["Some of these results are doubtful; see the notes after them."], "migration_barrier_eV": {"r2SCAN": 0.47, "HSE06": null}, "r2SCAN_barrier_is_for_travel": "within the (0 0 1) plane", "why_null": {"HSE06": "Its elastic band in the smaller cell didn't converge to a saddle."}, "directions": {"about": "These are r²SCAN's as relaxed, and those by extent count from form A. Directions and planes are in the conventional cell, and stand for their equivalents, which together may span more dimensions than one path does. All but the lowest had a lighter search, and so are upper bounds.", "r2SCAN_barriers_by_extent_of_travel_eV": {"within the (0 0 1) plane": 0.47, "in all three dimensions": 0.69}}, "path": {"about": "Structures and energies here are r²SCAN's as relaxed, before the final single points, and energies count from form A. A letter stands for all of a form's copies by symmetry, and a hop may be taken either way. Up to five of the lowest forms are listed, with those on the path. Other atoms than those named may lie well off their sites.", "forms": {"A": {"r2SCAN_energy_eV": 0.0, "is": "Fe between the sites. Nearest to the guest are 4 As at 2.43 to 2.59 Å and 3 Ga at 2.89 to 3.04 Å."}, "B": {"r2SCAN_energy_eV": 0.21, "is": "Fe between the sites. Nearest to the guest are 3 As at 2.51 to 2.53 Å, 1 As at 2.86 Å, 1 Ga at 2.91 Å and 2 In at 2.94 Å."}, "C": {"r2SCAN_energy_eV": 0.45, "is": "Fe between the sites. Nearest to the guest are 3 As at 2.50 to 2.59 Å, 2 Ga at 2.59 Å and 1 In at 2.77 Å."}, "D": {"r2SCAN_energy_eV": 0.47, "is": "Fe between the sites. Nearest to the guest are 1 As at 2.41 Å, 2 Ga at 2.54 to 2.55 Å, 4 As at 2.90 to 2.94 Å and 2 In at 2.97 to 2.99 Å."}}, "hops": [{"hop": 1, "between": ["A", "C"], "largest_moves": "Fe by 1.8 Å", "r2SCAN_energies_along_it_eV": [0.0, 0.08, 0.32, 0.46, 0.45]}, {"hop": 2, "between": ["C", "D"], "largest_moves": "Fe by 0.4 Å", "r2SCAN_energies_along_it_eV": [0.45, 0.45, 0.46, 0.47, 0.47], "is_the_highest": true}], "a_sequence_of_hops_that_repeats": [1, 2, 2, 1], "at_the_highest_saddle": "Nearest to the guest are 1 As at 2.41 Å, 2 Ga at 2.54 to 2.55 Å, 4 As at 2.90 to 2.94 Å and 2 In at 2.97 to 2.99 Å."}, "other_spins_with_energies_over_this_lowest_form": [{"unpaired_electrons": 2, "lowest_form_eV": {"r2SCAN_in_the_smaller_cell": 0.57}, "top_of_its_path_eV": {"r2SCAN_in_the_smaller_cell": 0.93}}], "r2SCAN_as_relaxed_by_sites_in_the_supercell_eV": {"64": 0.48, "144": 0.47, "64, for the larger cell's form and saddle": 0.48}, "structures": {"about": "The cells are the host's r²SCAN ones. The atoms are those within 4.5 Å of the guest, in Å from it, as r²SCAN relaxed them. The saddle needn't lie beside the lowest form.", "space_group": "P-4m2 (115)", "conventional_cell_ang": [[4.153, 0.0, 0.0], [0.0, 4.153, 0.0], [0.0, 0.0, 5.924]], "supercell_ang": [[12.458, 0.0, 11.847], [0.0, 12.458, 11.847], [0.0, -12.458, 11.847]], "lowest_form": ["Fe 0.00 0.00 0.00", "As -0.13 2.00 -1.38", "As 1.99 -0.12 1.40", "As -0.17 -2.20 -1.33", "As -2.21 -0.16 1.35", "Ga 2.04 2.05 0.01", "Ga 1.99 -2.27 0.00", "Ga -2.28 2.01 0.03", "In -0.13 -0.14 -3.05", "In -0.15 -0.12 3.07", "Ga -2.30 -2.29 0.01"], "highest_saddle": ["Fe 0.00 0.00 0.00", "As -0.02 0.00 2.41", "Ga -0.02 2.32 1.05", "Ga -0.03 -2.32 1.05", "As 2.03 -2.04 -0.36", "As 2.03 2.04 -0.36", "As -2.07 2.04 -0.36", "As -2.07 -2.05 -0.36", "In 2.11 0.00 -2.09", "In -2.15 0.00 -2.08", "As -0.02 0.00 -3.61"]}, "notes_on_the_results": {"doubts": ["The search reached its limit of time before it had tried every likely hop, so a lower path is likelier than usual."]}, "warnings_in_any_run_including_those_set_aside": {"cutoff_below_recommended": "The cutoff of 420 eV is below the recommended 500 eV.", "changed_orbitals": "An atom's p, d or f electrons moved to other orbitals or atoms between two SCF runs.", "neb_electronic_states": "The barrier may be based on energies from two different electronic states.", "barrier_in_doubt": "The path is highest at an end point, so it has no barrier, to the accuracy of force_tolerance.", "neb_end_point": "The last end point is at least 0.026 eV higher than another geometry on the same side of the energy maximum, so the barrier from this end point is underestimated."}, "run_times": ["a first look at one charge, with several r²SCAN relaxations side by side, in our DFT code (65 atoms): 5,353 s on 16 vCPUs (AMD EPYC).", "a stretch of the search, which is many r²SCAN relaxations and elastic bands, in our DFT code, 12 runs (65 to 145 atoms): 2,673 to 8,929 s each on 32 vCPUs (AMD EPYC, Intel Xeon).", "r²SCAN single point, in our DFT code, 8 runs (65 atoms): 67 to 239 s each on 16 vCPUs (AMD EPYC, Intel Xeon).", "r²SCAN single point, at the higher cutoff and on the finer mesh, in our DFT code, 3 runs (145 atoms): 682 to 1,164 s each on 16 vCPUs (AMD EPYC).", "relaxations in r²SCAN and then in HSE06, in our DFT code (65 atoms): 939 s on 16 vCPUs (AMD EPYC).", "relaxations in r²SCAN and then in HSE06, in our DFT code (65 atoms): 1,678 s on 32 vCPUs (AMD EPYC).", "elastic bands in r²SCAN and then in HSE06, with their ends' relaxations, in our DFT code, 4 runs (65 atoms): 2,822 to 7,459 s each on 32 vCPUs (AMD EPYC, Intel Xeon).", "HSE06 single point, in our DFT code (65 atoms): 845 s on 16 vCPUs (AMD EPYC).", "HSE06 single point, in our DFT code (65 atoms): 757 s on 32 vCPUs (AMD EPYC)."]}